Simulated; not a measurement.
{"formula": "CuScTe2", "space_group": "R3m", "property": "Seebeck coefficient against doping and temperature", "of": {"carriers": "electrons"}, "method": {"name": "Boltzmann equation at a constant relaxation time, on HSE06's bands with spin–orbit coupling, as our own script fitted them to its levels and r²SCAN's", "program": "The DFT code and BoltzTraP2 26.3.1", "known_error": "In our tests on five undoped semimetals at 300 K, it had the wrong sign in two, and missed the measured coefficients by 8 to 79 μV/K, while it gave another, Fe₂VAl, a false gap of about 1 eV. In later tests with the DFT code on ScAs and WSi₂, whose bands overlap by over 1 eV, it had the right signs, and missed their small coefficients by up to 7 μV/K. In our tests on 16 doped crystals with gaps under 1 eV in r²SCAN, it missed 66 measured coefficients by 20 μV/K in the median, and nine in ten by under 70."}, "notes": ["BoltzTraP2 interpolated the bands from 387 k-points that symmetry leaves distinct, and misses further points near the edges by about 1 meV.", "The undoped values hang on the gap, and the coefficient above all on the assumption that electrons and holes have the same relaxation time. At 300 K they hold only for a perfect crystal, since a real one's defects can outnumber so few carriers.", "Each mass is that of one parabolic band with as many electrons and the same conductivity or Seebeck coefficient. Those are of the electrons alone, and count the undoped crystal's own among them.", "The values without an axis are for grains of all orientations side by side.", "While one sign of carrier conducts, the coefficient depends on how the relaxation time changes with energy, and not on its length. The second set of values has scattering in proportion to the density of states, which in doped crystals missed measurements by more, nearly always falling short, and sometimes had the wrong sign.", "The highest power factor is sought among the dopings of 10¹⁷ to 10²¹ per cm³ that give the coefficient the carriers' own sign, and leave the Fermi level within 0.5 eV of the gap.", "Doping only moves the Fermi level in the static crystal's bands, which is crude at 10²¹ per cm³. Phonon drag and polarons are left out, and whether the crystal can be so doped or so heated isn't calculated.", "The remaining notes are on the crystal's structure and ground state.", "r²SCAN+rVV10 puts Cu's and Ag's filled d levels too high, so such a compound's gap is typically 0.6 to 1.1 eV too narrow, and can close.", "With spin–orbit coupling a gap in r²SCAN+rVV10 is usually too narrow, so it needn't be nearer the real one than the gap without."], "caution": "Some of these results are doubtful; see the notes after them.", "structure": {"cell": {"a": 4.172, "c": 20.705}, "sites": [["Cu", "3a", 0, 0, 0], ["Sc", "3a", 0, 0, 0.135], ["Te", "3a", 0, 0, 0.3793], ["Te", "3a", 0, 0, 0.8772]], "relaxed_in": "r²SCAN+rVV10", "starting_structure": "a guess, made by putting other elements into another crystal's structure, and relaxing or resizing it with learned potentials"}, "values": {"net_doping_per_cm3": [1e+18, 1e+19, 1e+20, 1e+21], "seebeck_coefficient_microvolt_per_K": {"300 K": [-565, -368, -180, -51], "600 K": [-114, -430, -261, -98], "900 K": [31, -153, -302, -135]}, "seebeck_coefficient_with_scattering_by_density_of_states_microvolt_per_K": {"300 K": [-517, -323, -141, -23], "600 K": [308, -227, -211, -55], "900 K": [238, 203, -188, -87]}, "seebeck_coefficient_by_axis_microvolt_per_K": {"a": {"300 K": [-567, -370, -181, -53], "600 K": [-176, -437, -264, -103], "900 K": [-32, -210, -309, -141]}, "c": {"300 K": [-560, -363, -174, -40], "600 K": [69, -396, -246, -76], "900 K": [181, 28, -267, -105]}}, "conductivity_over_relaxation_time_1e18_per_ohm_m_s": {"300 K": [0.053, 0.53, 5.2, 45], "600 K": [0.15, 0.51, 4.9, 43], "900 K": [1.0, 1.0, 4.6, 41]}, "conductivity_over_relaxation_time_by_axis_1e18_per_ohm_m_s": {"a": {"300 K": [0.063, 0.63, 6.3, 57], "600 K": [0.17, 0.62, 6.0, 55], "900 K": [1.1, 1.2, 5.7, 53]}, "c": {"300 K": [0.031, 0.31, 3.0, 23], "600 K": [0.12, 0.29, 2.7, 21], "900 K": [0.9, 0.76, 2.4, 18]}}, "undoped_seebeck_coefficient_microvolt_per_K": {"300 K": 186, "600 K": 85, "900 K": 51}, "undoped_seebeck_coefficient_with_scattering_by_density_of_states_microvolt_per_K": {"300 K": 632, "600 K": 334, "900 K": 238}, "undoped_seebeck_coefficient_by_axis_microvolt_per_K": {"a": {"300 K": 145, "600 K": 23, "900 K": -10}, "c": {"300 K": 317, "600 K": 238, "900 K": 194}}, "undoped_conductivity_over_relaxation_time_1e18_per_ohm_m_s": {"300 K": 0.0011, "600 K": 0.16, "900 K": 1.0}, "undoped_conductivity_over_relaxation_time_by_axis_1e18_per_ohm_m_s": {"a": {"300 K": 0.0013, "600 K": 0.17, "900 K": 1.1}, "c": {"300 K": 0.00081, "600 K": 0.14, "900 K": 0.94}}, "undoped_carriers_of_each_sign_per_cm3": {"300 K": 7100000000000000.0, "600 K": 1.1e+18, "900 K": 7.8e+18}, "fermi_level_above_the_conduction_band_bottom_eV": {"300 K": [-0.11, -0.05, 0.03, 0.19], "600 K": [-0.24, -0.15, -0.02, 0.18], "900 K": [-0.29, -0.24, -0.09, 0.16]}, "conductivity_mass_in_electron_masses": {"300 K": [0.54, 0.54, 0.54, 0.62], "600 K": [0.57, 0.57, 0.58, 0.65], "900 K": [0.61, 0.62, 0.62, 0.68]}, "seebeck_mass_in_electron_masses": {"300 K": [1.7, 1.7, 1.7, 1.7], "600 K": [1.7, 1.7, 1.7, 1.8], "900 K": [1.7, 1.7, 1.7, 1.8]}, "highest_power_factor_over_relaxation_time_1e10_W_per_m_K2_s": {"300 K": 17, "600 K": 45, "900 K": 76}, "doping_at_that_power_factor_per_cm3": {"300 K": 2e+20, "600 K": 5e+20, "900 K": 8e+20}, "seebeck_coefficient_at_that_power_factor_microvolt_per_K": {"300 K": -144, "600 K": -142, "900 K": -148}, "gap_of_these_bands_eV": 0.4}, "ground_state": {"method": "r²SCAN+rVV10", "program": "dft", "energy_above_hull_meV_per_atom": 8, "magnetic_order": "none"}, "notes_on_the_results": {"notes": ["The bands are r²SCAN's, corrected by a fit to HSE06's own levels at 53 k-points. Near the edges the fit misses a point that is left out of it by about 5 meV, on average.", "The bands have a gap of 0.40 eV, against an overlap of 0.04 eV in r²SCAN with spin–orbit coupling.", "Within 0.3 eV of their bottom, the conduction bands have minima at the zone-boundary point k = (0, 0.5, 1) (3 valleys). Here k is in the reciprocal axes of the conventional cell. Valleys with a barrier of under 15 meV between them count as one.", "The undoped crystal's own electrons and holes change the coefficient by 10 μV/K or more up to 10¹⁹ per cm³ at 600 K and up to 10²⁰ at 900 K, and the second set's often at heavier doping and lower temperature too. Those values, of which some even have their sign reversed, hang on the gap, and on giving electrons and holes the same relaxation time.", "The remaining notes are on the crystal's structure and ground state.", "Spin–orbit coupling takes the ground state's density of states at the Fermi level from 0.00 to 0.05 per eV per atom."]}, "run_times": {"this_property": ["r²SCAN single point, 2 runs (4 atoms): 5 s (108 k-points) and 8 s (392 k-points) on 4 vCPUs (AMD EPYC).", "r²SCAN single point with band energies, 2 runs (4 atoms, 256 k-points): 9 s (bands at 20 k-points) and 14 s (bands at 150 k-points) on 4 vCPUs (AMD EPYC).", "r²SCAN+SOC single point with band energies, 6 runs (4 atoms, 196 k-points): from 13 s (bands at 4 k-points) to 22 s (bands at 48 k-points) on 4 vCPUs (AMD EPYC), summing to 97 s.", "r²SCAN+SOC single point with band energies, 3 runs (4 atoms, 196 k-points): from 12 s (bands at 124 k-points) to 14 s (bands at 170 k-points) on 16 vCPUs (AMD EPYC), summing to 38 s.", "Gaussian-process model of a hybrid's correction to the bands, 3 runs: 1 to 2 s each on 4 vCPUs (AMD EPYC), summing to 5 s.", "HSE06+SOC single point with band energies, 2 runs (4 atoms, 64 k-points, light settings): 71 s (bands at 19 k-points) and 85 s (bands at 24 k-points) on 16 vCPUs (AMD EPYC).", "BoltzTraP2, band interpolation and Boltzmann transport (4 atoms, 12 bands, 387 irreducible k-points): 22 s on 4 vCPUs (AMD EPYC).", "BoltzTraP2, band interpolation and search for valleys (4 atoms, 12 bands, 387 irreducible k-points): 17 s on 4 vCPUs (AMD EPYC).", "Together these used 64 vCPU-minutes."]}}